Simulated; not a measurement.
{"formula": "YMgAl2", "space_group": "P4/mmm", "property": "relaxed structure and formation energy", "method": {"name": "r²SCAN", "program": "dft", "known_error": "On alloys and other crystals with few anions or none in our tests, it missed measured formation enthalpies by 0.05 eV per atom and volumes by 1.5% on average. Its competing phases and elements may have used any of our builds. Put on one zero, their energies agreed within 0.13 meV per atom in nine of ten, but about one magnetic run in fifty ended in another state."}, "notes": ["A learned potential took the relaxation's first steps, and DFT finished it. No distortion of lower symmetry was looked for, except any that an order of spins or orbitals brings, so the crystal may be unstable against one.", "The hull is built from a list of measured and predicted phases of these elements, in the same method. Most of those were relaxed by a learned potential and then loosely by DFT, which in a few left the potential's cell as it was.", "In our tests the cohesive energies of 22 transition metals missed by 0.4 eV per atom on average, and a compound carries its elements' errors in proportion.", "The states at the Fermi level are averaged over about 0.1 eV.", "The formation energy is relative to hcp Y (ferromagnetic in r²SCAN, unlike the real metal; the moments lower that metal by about 40 meV per Y atom), hcp Mg and fcc Al.", "Our list of phases has no other structure of this formula, so none was compared."], "values": {"formation_energy_eV_per_atom": -0.357, "energy_above_hull_meV_per_atom": 79, "cohesive_energy_eV_per_atom": 3.61, "band_gap_eV": 0.0, "states_at_fermi_level_per_eV_per_atom": 0.28, "unenhanced_sommerfeld_coefficient_mJ_per_K2_per_mol_of_atoms": 0.66, "density_g_per_cm3": 3.33, "volume_Å3_per_atom": 20.82, "magnetic_order": "none", "dimensions_of_bonding": 3, "is_polar": false, "nearest_neighbours_Å": {"Mg–Al": 3.08, "Y–Al": 3.08}, "neighbours": {"Y": "8 Al at 3.08 Å and 4 Mg at 3.10 Å [cuboctahedron]", "Mg": "8 Al at 3.08 Å and 4 Y at 3.10 Å [cuboctahedron]", "Al": "4 Y at 3.08 Å, 4 Mg at 3.08 Å and 4 Al at 3.10 Å [cuboctahedron]"}, "lowest_mixture_of_other_formulas": [{"formula": "YAl2", "space_group": "Fd-3m", "share_of_atoms": 0.75, "formation_energy_eV_per_atom": -0.581, "structure_is_from": "the Materials Project"}, {"formula": "Mg", "share_of_atoms": 0.25}], "energy_above_that_mixture_meV_per_atom": 79}, "structure": {"cell": {"a": 4.391, "c": 4.321}, "sites": [["Y", "1a", 0, 0, 0], ["Mg", "1c", 0.5, 0.5, 0], ["Al", "2e", 0, 0.5, 0.5]], "relaxed_in": "r²SCAN", "before_relaxation": {"source": "a calculated one from the Alexandria database", "space_group": "P4/mmm", "cell": {"a": 4.404, "c": 4.328}, "sites": [["Y", "1a", 0, 0, 0], ["Mg", "1c", 0.5, 0.5, 0], ["Al", "2e", 0, 0.5, 0.5]]}}, "notes_on_the_results": {"notes": ["No moments survive from a start with parallel spins."]}, "run_times": {"relaxation_and_ground_state": ["The learned potential PET-MAD, first guess at the structure, which DFT may not use (4 atoms): 10 s on 4 vCPUs (Intel Xeon).", "r²SCAN single point, 3 runs (4 atoms): from 4 s (360 k-points, light settings) to 5 s (360 k-points, spin-polarised, light settings) on 4 vCPUs (AMD EPYC), summing to 14 s.", "r²SCAN relaxation (4 atoms, 432 k-points, 4 steps): 11 s on 4 vCPUs (AMD EPYC).", "r²SCAN relaxation (4 atoms, 2,592 k-points, 4 steps): 8 s on 16 vCPUs (AMD EPYC).", "r²SCAN single point with band energies (4 atoms, 588 k-points, bands at 249 k-points): 9 s on 4 vCPUs (AMD EPYC).", "Together these used 5.1 vCPU-minutes."]}}